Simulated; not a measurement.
{"formula": "K2PbGeCl6", "space_group": "R3", "property": "spin–orbit splittings at the band edges", "method": {"name": "r²SCAN with spin–orbit coupling", "program": "dft", "known_error": "In our tests on 11 semiconductors with no atom heavier than tellurium, r²SCAN's split-off energies were typically 5% under the measured ones (in Carrier and Wei, arXiv:cond-mat/0403409), while its gaps are usually too narrow, and its spin splittings have had only one test against measurement (Sakano et al., arXiv:1205.3005)."}, "notes": ["The bands, and so the gap, were made self-consistent with spin–orbit coupling, with no atom moved.", "Coordinates of k are in the reciprocal axes of the conventional cell.", "The remaining notes are on the crystal's structure and ground state.", "Without spin–orbit coupling, the gap in r²SCAN+rVV10 of a halide of Tl or Pb is typically about 10% too narrow.", "With spin–orbit coupling a gap in r²SCAN+rVV10 is usually too narrow, so it needn't be nearer the real one than the gap without."], "structure": {"cell": {"a": 7.708, "c": 17.615}, "sites": [["K", "3a", 0, 0, 0], ["K", "3a", 0, 0, 0.4968], ["Pb", "3a", 0, 0, 0.2294], ["Ge", "3a", 0, 0, 0.7217], ["Cl", "9b", 0.0752, 0.3627, 0.8034], ["Cl", "9b", 0.0924, 0.7049, 0.3079]], "relaxed_in": "r²SCAN+rVV10", "starting_structure": "a calculated one from the Alexandria database"}, "values": {"r²SCAN_gap_without_the_coupling_eV": 3.25, "r²SCAN_gap_with_the_coupling_eV": 2.57, "valence_top_at": "near k = (0.02, 0.02, 0)", "conduction_bottom_at": "near k = (0.08, 0.02, 0)", "valence_spin_splitting_meV": 24, "valence_spin_splitting_coefficient_α_eV_Å": 0.36, "conduction_spin_splitting_meV": 190, "conduction_spin_splitting_coefficient_α_eV_Å": 1.1}, "ground_state": {"method": "r²SCAN+rVV10", "program": "dft", "energy_above_hull_meV_per_atom": 61, "magnetic_order": "none"}, "notes_on_the_results": {"notes": ["Without the coupling, the conduction edge at Γ has three levels within 313 meV. With it, the second pair of levels there lies 896 meV higher than the first, and the third 1.08 eV higher. The closest fit to one threefold level has a split-off energy of 956 meV. That doesn't count as a value, since levels so far apart may be unrelated, and fit by chance.", "Without the coupling, the valence edge isn't a threefold level that lies clear of the other bands, so it gets no split-off energy.", "Spins at the valence edge: the band's two branches lie 24 meV apart. The edge lies 0.034 Å⁻¹ from Γ, where time reversal makes them meet, and 3.9 meV higher than the band there. Near Γ they part by 2αk, with a linear coefficient α of 0.36 eV Å across [0 0 1] and next to nothing along it. The spins circle round the point at right angles to k, in Rashba's pattern. Their component along any one axis makes up at most 50% of their squared length, with each direction of k weighted by its splitting squared. Rashba's pattern makes up 89% of the spins' squared length, with the same weights.", "Spins at the conduction edge: the band's two branches lie 190 meV apart. The edge lies 0.090 Å⁻¹ from Γ, where time reversal makes them meet, and 47 meV lower than the band there. Near Γ they part by 2αk, with a linear coefficient α of 1.15 eV Å across [0 0 1] and next to nothing along it. The spins mix Rashba's pattern with a radial one. Their component along any one axis makes up at most 50% of their squared length, with each direction of k weighted by its splitting squared. Rashba's pattern makes up 71% of the spins' squared length, with the same weights."]}, "run_times": {"this_property": ["r²SCAN single point, 2 runs (10 atoms): 8 s (3×3×3 k-mesh) and 13 s (5×5×5 k-mesh) on 4 vCPUs (Intel Xeon).", "r²SCAN single point with band energies, 2 runs (10 atoms, 3×3×3 k-mesh): 7 s (bands at 3 k-points) and 19 s (bands at 46 k-points) on 4 vCPUs (Intel Xeon).", "r²SCAN+SOC single point with band energies (10 atoms, 3×3×3 k-mesh, with a search for the band edges over many further k-points): 29 s on 16 vCPUs (Intel Xeon).", "Together these used 11 vCPU-minutes."]}}